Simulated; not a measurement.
{"formula": "Rb4PdO4", "space_group": "C2/m", "property": "magnetic ground state among collinear orders", "method": {"name": "r²SCAN", "program": "dft", "known_error": "On oxides and halides that come out as metals without a U in our tests, it told rightly whether a magnet has a net moment or is an antiferromagnet in 25 of 44, and gave moments to 32 of 38 that have no magnetic order. Its competing phases and elements may have used any of our builds. Put on one zero, their energies agreed within 0.13 meV per atom in nine of ten, but about one magnetic run in fifty ended in another state."}, "notes": ["The moments are spins alone, and a site's is that within a sphere whose radius is about 0.4 of its atom's shortest bond.", "Without a U, r²SCAN can turn an insulating oxide or halide with moments into a metal.", "r²SCAN can give a metal moments that are too large, or that the real one lacks, and can choose the wrong order."], "caution": "Some of these results are doubtful; see the notes after them.", "values": {"magnetic_order": "ferromagnetic", "kind_of_order_is_decided_in_this_method": false, "net_moment_μB_per_formula_unit": 2.0, "magnetisation_T": 0.12, "site_moments_μB": {"Pd": 0.66, "O": [0.34, 0.19]}, "spin_polarisation_at_fermi_level_percent": -100, "whole_band_gap_of_the_insulating_spin_eV": 2.9, "list_of_orders": [{"order": "parallel spins", "energy_meV_per_magnetic_atom": 0}, {"order": "spins opposed in none of the Pd–Pd pairs at 5.77 Å and all at 6.28 Å", "energy_meV_per_magnetic_atom": 6.7}, {"order": "spins opposed in half of the Pd–Pd pairs at 5.77 Å and none at 6.28 Å", "energy_meV_per_magnetic_atom": 10.4}, {"order": "spins opposed in 1/4 of the Pd–Pd pairs at 5.77 Å and all at 6.28 Å", "energy_meV_per_magnetic_atom": 10.8}, {"order": "spins opposed in all of the Pd–Pd pairs at 5.77 Å and all at 6.28 Å", "energy_meV_per_magnetic_atom": 21}]}, "structure": {"cell": {"a": 9.509, "b": 6.519, "c": 6.292, "beta": 104.93}, "sites": [["Rb", "4i", 0.1871, 0, 0.5917], ["Rb", "4i", 0.3761, 0, 0.1455], ["Pd", "2a", 0, 0, 0], ["O", "8j", 0.1045, 0.2103, 0.1982]], "relaxed_in": "r²SCAN", "starting_structure": "a calculated one, made by putting other elements into a structure from the Materials Project or the Crystallography Open Database and relaxing it with the learned potential PET-OMat"}, "ground_state": {"method": "r²SCAN", "program": "dft", "energy_above_hull_meV_per_atom": 21}, "notes_on_the_results": {"notes": ["By their coarse meshes of k-points, the list's energies can be several meV off.", "The polarisation is averaged over about 0.1 eV, and is negative since it favours the minority spin.", "The magnetic order is undecided, since the lowest states are too close to rank with confidence. One of them has opposed spins and no net moment, and the values are for another.", "This is the lowest state found from eight collinear starts. The list's distances and energies, per Pd, are from rougher runs with fewer k-points, on the structure to which parallel spins first relaxed. With the two compared states relaxed and with the full k-points, the best other state (spins opposed in half of the pairs at 5.77 Å and all at 6.28 Å) lies 0.4 meV per Pd higher. The list leaves out further states, from +11.2 up.", "Parallel spins gain 16.0 meV per Pd by a distortion that changes the crystal's symmetry, to which an opposed order led, and the comparison allows for that.", "A distortion to a lower symmetry strains the crystal by up to 0.3% and shifts atoms by up to 0.05 Å, which is averaged out in the structure that is given. Before that averaging, Pd has 4 O (2 at 1.91 and 2 at 1.98 Å).", "It is a half-metal, with its gap in the majority spin."]}}